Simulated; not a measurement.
{"formula": "C2H4CuN8O2", "space_group": "P-1", "property": "electric field gradients and quadrupole couplings", "method": {"name": "r²SCAN+rVV10", "program": "dft", "known_error": "In our tests on 74 crystals, none a known magnet or with a U, 83 quadrupole couplings lay typically 10% from the measured ones, but small ones can be far off, and in four salts with nearly degenerate d orbitals Fe's Mössbauer splittings were mostly 1.6 to 3 times too large."}, "notes": ["The gradients are for atoms at rest. Vzz is the tensor's principal value of largest size. A coupling is the size of eQVzz/h, for the isotope's tabulated quadrupole moment Q (Stone, IAEA, INDC(NDS)-0833, 2021). A site's number counts its element's sites in the structure's order.", "The gradients are those of the magnetic state, whose order, uneven filling of the orbitals or slight distortion can give a site a gradient or an asymmetry that the structure's symmetry forbids. Where it makes a site's atoms differ, the largest is given. An NQR line leaves out the hyperfine field of that order, which would split it.", "Our tests had no ²H, and no ¹⁴N in a molecule. Where water or a CH₃, NH₃ or NH₄ group turns, a measured coupling is an average, and can be far smaller.", "The remaining notes are on the crystal's structure and ground state.", "r²SCAN binds monovalent Cu in oxides too weakly against divalent Cu and the metal, by about 0.1 eV for each Cu atom in our test against measurement. So it makes Cu₂O unstable against CuO and Cu, though the real one is stable.", "Without a U, the gap in r²SCAN+rVV10 of a compound with moments on an open d shell can be several times too narrow.", "r²SCAN+rVV10 can choose the wrong magnetic order, or give one to a crystal that really has none."], "caution": "Some of these results are doubtful; see the notes after them.", "structure": {"cell": {"a": 7.23, "b": 7.407, "c": 7.354, "alpha": 119.35, "beta": 107.62, "gamma": 91.53}, "sites": [["Cu", "2i", 0.1827, 0.4511, 0.2217], ["C", "2i", 0.4014, 0.2424, 0.6339], ["C", "2i", 0.439, 0.7373, 0.1786], ["O", "2i", 0.1816, 0.1956, 0.9477], ["O", "2i", 0.1733, 0.7096, 0.4812], ["N", "2i", 0.1511, 0.1209, 0.3361], ["N", "2i", 0.1504, 0.6421, 0.9325], ["N", "2i", 0.2411, 0.3075, 0.3925], ["N", "2i", 0.2494, 0.0762, 0.4875], ["N", "2i", 0.2567, 0.6238, 0.103], ["N", "2i", 0.2634, 0.7617, 0.9069], ["N", "2i", 0.3992, 0.3888, 0.5786], ["N", "2i", 0.4462, 0.8246, 0.0595], ["H", "2i", 0.0731, 0.0694, 0.8686], ["H", "2i", 0.1992, 0.8462, 0.4889], ["H", "2i", 0.2164, 0.7324, 0.6328], ["H", "2i", 0.3101, 0.1523, -0.0441]], "relaxed_in": "r²SCAN+rVV10", "starting_structure": "a measured one from the Crystallography Open Database"}, "values": {"sites": {"Cu": {"Vzz_1e21_V_per_m2": -16.8, "asymmetry": 0.54, "Vzz_axis": "at 87° to its shortest bond (to O)", "isotope": "63Cu", "quadrupole_coupling_size_MHz": 89.4, "highest_NQR_line_MHz": 46.8}, "C1": {"Vzz_1e21_V_per_m2": -0.92, "asymmetry": 0.76}, "C2": {"Vzz_1e21_V_per_m2": -1.3, "asymmetry": 0.75}, "O1": {"Vzz_1e21_V_per_m2": -13.6, "asymmetry": 0.55, "isotope": "17O", "quadrupole_coupling_size_MHz": 8.44, "highest_NQR_line_MHz": 2.4}, "O2": {"Vzz_1e21_V_per_m2": -14.1, "asymmetry": 0.49, "isotope": "17O", "quadrupole_coupling_size_MHz": 8.74, "highest_NQR_line_MHz": 2.51}, "N1": {"Vzz_1e21_V_per_m2": -8.06, "asymmetry": 0.69, "isotope": "14N", "quadrupole_coupling_size_MHz": 3.98, "highest_NQR_line_MHz": 3.68}, "N2": {"Vzz_1e21_V_per_m2": -7.76, "asymmetry": 0.74, "isotope": "14N", "quadrupole_coupling_size_MHz": 3.83, "highest_NQR_line_MHz": 3.58}, "N3": {"Vzz_1e21_V_per_m2": 6.24, "asymmetry": 0.79, "isotope": "14N", "quadrupole_coupling_size_MHz": 3.08, "highest_NQR_line_MHz": 2.92}, "N4": {"Vzz_1e21_V_per_m2": -7.76, "asymmetry": 0.52, "isotope": "14N", "quadrupole_coupling_size_MHz": 3.84, "highest_NQR_line_MHz": 3.37}, "N5": {"Vzz_1e21_V_per_m2": 5.56, "asymmetry": 0.9, "isotope": "14N", "quadrupole_coupling_size_MHz": 2.75, "highest_NQR_line_MHz": 2.68}, "N6": {"Vzz_1e21_V_per_m2": -8.35, "asymmetry": 0.61, "isotope": "14N", "quadrupole_coupling_size_MHz": 4.13, "highest_NQR_line_MHz": 3.73}, "N7": {"Vzz_1e21_V_per_m2": -8.96, "asymmetry": 0.37, "isotope": "14N", "quadrupole_coupling_size_MHz": 4.43, "highest_NQR_line_MHz": 3.73}, "N8": {"Vzz_1e21_V_per_m2": -8.04, "asymmetry": 0.5, "isotope": "14N", "quadrupole_coupling_size_MHz": 3.97, "highest_NQR_line_MHz": 3.48}, "H1": {"Vzz_1e21_V_per_m2": 3.06, "asymmetry": 0.14, "isotope": "2H", "quadrupole_coupling_size_MHz": 0.212, "highest_NQR_line_MHz": 0.166}, "H2": {"Vzz_1e21_V_per_m2": 2.8, "asymmetry": 0.17, "isotope": "2H", "quadrupole_coupling_size_MHz": 0.194, "highest_NQR_line_MHz": 0.153}, "H3": {"Vzz_1e21_V_per_m2": 3.24, "asymmetry": 0.15, "isotope": "2H", "quadrupole_coupling_size_MHz": 0.224, "highest_NQR_line_MHz": 0.176}, "H4": {"Vzz_1e21_V_per_m2": 3.19, "asymmetry": 0.12, "isotope": "2H", "quadrupole_coupling_size_MHz": 0.221, "highest_NQR_line_MHz": 0.172}}}, "ground_state": {"method": "r²SCAN+rVV10", "program": "dft", "energy_above_hull_meV_per_atom": 280, "magnetic_order": "ferromagnetic", "kind_of_order_is_decided_in_this_method": false}, "notes_on_the_results": {"notes": ["By Löwdin's projections, Cu's d orbitals hold 9.26 electrons, and dxy + dx²−y² − (dxz + dyz)/2 − dz² is −0.63, with z along the axis of Vzz. These counts move charge from anions to cations, so they compare only between sites with like neighbours, and to about 0.03 electron. A positive imbalance makes Vzz more positive, but uneven p orbitals, which aren't counted, often outweigh it.", "Where the asymmetry is near 1, Vzz's sign and axis say little.", "The remaining notes are on the crystal's structure and ground state.", "The magnetic order is undecided, since the lowest states are too close to rank with confidence.", "The gap depends on the order: in r²SCAN+rVV10 and on the same k-points, another state, with opposed spins and no net moment, has a gap that is 0.09 eV wider."]}, "run_times": {"this_property": ["r²SCAN+rVV10 single point with electric field gradients (34 atoms, 144 k-points, spin-polarised): 62 s on 16 vCPUs (AMD EPYC).", "r²SCAN+rVV10 single point (34 atoms, 144 k-points, spin-polarised): 84 s on 16 vCPUs (AMD EPYC).", "Together these used 39 vCPU-minutes."]}}